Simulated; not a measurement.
{"material": "rutile TiO₂ with 2 Sc for Ti and 2 interstitial Li in 8 formula units, in the lowest arrangement found, stress-free", "wanted": "its energy against competing phases", "series": ["rutile TiO₂ with 2 Sc for Ti in 8 formula units, made neutral, in the lowest arrangement found, stress-free: what makes it neutral changes", "rutile TiO₂ with 2 M for Ti and 2 interstitial Li in 8 formula units, in the lowest arrangement found, stress-free: M changes", "rutile TiO₂ with n times 1 Sc for Ti and 1 interstitial Li, in the lowest arrangement found, stress-free: the share changes"], "method": "Plane-wave PAW DFT in VASP 6.6.1 (a patched build, r10), at 0 K and without spin, in a neutral periodic cell, Ti₆Sc₂Li₂O₁₆. It has a cutoff of 600 eV, mostly the GW potentials, a correction for Pulay stress, and 16 k-points, moved a quarter of a step off Γ. The learned potential PET-MAD relaxed all 82 distinct arrangements of the added and missing atoms. It then searched for distortions from 222 shaken starts, and PBEsol relaxed its lowest 3 minima and went on from the lowest. The arrangements had two searches, of which the second and longer favoured symmetric ones, and replaced the first only if PBEsol put it 3 meV per formula unit lower. As the cell repeats, its added Sc and Li atoms form an endless network of sites under 4.7 Å apart. Each functional relaxed the atoms and the lattice itself, and went on downhill wherever a vibration at Γ was unstable, alone or with a strain, whose stiffness was taken from the learned potential. So only distortions with this cell's period were tried. Each other phase has its own search and relaxations, in a cell and on a k-mesh of its own. HSE06's energies are for the r²SCAN+rVV10 structures, as PBEsol's on a fine k-mesh plus the hybrid's change from it on a coarse one.", "definitions": "A formula unit is that of the undoped host, TiO₂, with its share of any added or missing atoms. Energies have no zero-point or thermal part, and no surfaces. A cell's framework is the bonds of the cations on Ti's sites, up to 1.3 times each one's mean length. The cell counts as its phase while it keeps most of the ideal framework's bonds, gains few others, and keeps roughly its shape, so it may be tilted, distorted, or rebuilt around a dopant. Coordinations are Hoppe's effective ones.", "known_errors": ["Against measurements, where the first method is judged by marks that were set beforehand.", "The enthalpy from undoped rutile to anatase, brookite and α-PbO₂-type TiO₂, in r²SCAN+rVV10, PBEsol, the LDA and HSE06: 3 changes are off by 169%, 287%, 240% and 305% of their mean size (mark 50%); the sign is right in 0, 0, 0 and 0 of 3 (mark 100%). That misses.", "Every method here puts undoped anatase, brookite and α-PbO₂-type TiO₂ below rutile, though all three are measured to lie above it.", "In four cases, finer k-meshes moved these energies by up to 1.5 meV per formula unit (6% of that difference), and HSE06's by up to 4 meV (1% of that one).", "A doped cell is one arrangement, and not an average over them. So the arrangement, and the cell's shape, can decide the sign of a change, and of a trend with the share.", "The learned potential slightly favours polar forms. Of the first 135 cells that were searched again from another seed, two ended lower, by 1 and 4 meV per formula unit. "], "the anatase phase's energy over the rutile one's, in meV per formula unit": {"r²SCAN+rVV10": -15.2, "PBEsol": -61.7, "LDA": -45.4, "HSE06": -73.8, "methods_agree_on_the_sign": "yes"}, "changes": {"from": "rutile TiO₂, stress-free", "the anatase phase's energy over the rutile one's, in meV per formula unit": {"r²SCAN+rVV10": -10.9, "PBEsol": 1.1, "LDA": -10.8, "HSE06": 17.5, "methods_agree_on_the_sign": "no"}}, "each_phase_in_r²SCAN+rVV10": {"rutile": {"space_group": "C2", "a_b_c_A": [4.707, 4.802, 2.992], "volume_per_formula_unit_A3": 33.78, "mean_bond_A_and_coordination": {"Ti": [1.933, 5.3], "Sc": [2.106, 5.9], "Li": [1.906, 4.3]}, "framework's_bonds": {"ideal": 48, "lost": 2, "new": 0}, "largest_shift_from_an_ideal_site_A": 0.53, "HSE06_gap_eV": 4.11}, "anatase": {"space_group": "P-1", "a_b_c_A": [3.909, 3.882, 9.493], "volume_per_formula_unit_A3": 36.01, "mean_bond_A_and_coordination": {"Sc": [2.078, 5.9], "Ti": [1.946, 5.6], "Li": [1.951, 4.5]}, "framework's_bonds": {"ideal": 48, "lost": 0, "new": 0}, "largest_shift_from_an_ideal_site_A": 0.31, "HSE06_gap_eV": 3.63}}, "run_times": ["a search with the learned potential PET-MAD, 2 runs (26 atoms): 201 to 263 s each on 16 vCPUs (AMD EPYC).", "a search with the learned potential PET-MAD, 2 runs (26 atoms): 182 to 260 s each on 32 vCPUs (AMD EPYC, Intel Xeon).", "PBEsol relaxation in VASP, 12 runs (26 atoms): 147 to 1,246 s each on 16 vCPUs (AMD EPYC, Intel Xeon).", "PBEsol forces on displaced atoms in VASP, 12 runs (26 atoms): 662 to 1,647 s each on 16 vCPUs (AMD EPYC, Intel Xeon).", "r²SCAN+rVV10 relaxation in VASP, 2 runs (26 atoms): 1,133 to 1,622 s each on 16 vCPUs (AMD EPYC, Intel Xeon).", "PBEsol permittivity and Born charges by perturbation theory in VASP, 3 runs (26 atoms): 841 to 1,646 s each on 16 vCPUs (AMD EPYC, Intel Xeon).", "r²SCAN+rVV10 forces on displaced atoms in VASP, 9 runs (26 atoms): 566 to 1,166 s each on 16 vCPUs (AMD EPYC, Intel Xeon).", "r²SCAN+rVV10 relaxation under constant forces in VASP, 2 runs (26 atoms): 1,496 to 2,200 s each on 16 vCPUs (AMD EPYC, Intel Xeon).", "r²SCAN+rVV10 levels on a fine mesh in VASP (26 atoms): 471 s on 16 vCPUs (AMD EPYC).", "PBEsol relaxation under constant forces in VASP, 2 runs (26 atoms): 406 to 414 s each on 16 vCPUs (AMD EPYC, Intel Xeon).", "PBEsol levels on a fine mesh in VASP, 3 runs (26 atoms): 178 to 432 s each on 16 vCPUs (AMD EPYC, Intel Xeon).", "LDA relaxation in VASP, 2 runs (26 atoms): 491 to 545 s each on 16 vCPUs (AMD EPYC, Intel Xeon).", "LDA forces on displaced atoms in VASP, 5 runs (26 atoms): 157 to 938 s each on 16 vCPUs (AMD EPYC, Intel Xeon).", "LDA permittivity and Born charges by perturbation theory in VASP (26 atoms): 1,454 s on 16 vCPUs (AMD EPYC).", "LDA relaxation under constant forces in VASP, 2 runs (26 atoms): 314 to 502 s each on 16 vCPUs (AMD EPYC, Intel Xeon).", "LDA levels on a fine mesh in VASP (26 atoms): 234 s on 16 vCPUs (Intel Xeon).", "HSE06 single point in VASP, 2 runs (26 atoms): 794 to 795 s each on 32 vCPUs (AMD EPYC, Intel Xeon).", "dielectric-dependent hybrid single point in VASP (26 atoms): 829 s on 32 vCPUs (Intel Xeon)."]}